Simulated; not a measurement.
{"formula": "MnAl2O4", "space_group": "Imma", "property": "phonon spectrum", "method": {"name": "harmonic phonons by finite displacements in r²SCAN+U", "program": "The DFT code for the forces and phonopy 4.13 for the interpolation, with our own scripts for the force constants and sums", "known_error": "In our tests of r²SCAN on magnetic insulators, mostly with a U, the highest optical frequency at Γ, without any longitudinal shift, was typically 1% from the measured one and at worst 35% (17 crystals), and the entropy, which lacks the spins' part, up to 22% too low (4)."}, "notes": ["The force constants are from frozen waves at 5 distinct wavevectors, on a superlattice that is at least 11 Å across.", "The LO–TO splitting is from Born charges and ε∞ found by perturbation theory with PBEsol+U, on the crystal as relaxed in PBEsol+U, with a U of 3.9 eV on Mn, so the longitudinal modes and the highest frequency are less sure than the rest.", "The optical frequencies at Γ are without the shift of the longitudinal modes.", "The sums over the modes are given whether or not the crystal survives to each temperature, and leave out anharmonicity, thermal expansion and the spins' part.", "An instability between the calculated wavevectors could be missed, as could a weak one to a uniform strain.", "The Debye temperature is that of a Debye spectrum with the same mean frequency, and can lie far from the usual one, which rests on the sound waves.", "The dispersion's lines are in the reciprocal axes of the conventional cell, and run from Γ up to the wave that doubles the primitive cell. A point with * is interpolated, which is least sure for the lowest branches, and can make a real mode imaginary. At ζ = 0 the longitudinal modes have their shift for that direction.", "Wavevectors q are in the reciprocal axes of the conventional cell.", "The remaining notes are on the crystal's structure and ground state.", "In our tests on oxides of divalent Mn or Ni, the gap in r²SCAN with a U was mostly too narrow, by up to 1.8 eV.", "r²SCAN+U can choose the wrong magnetic order, or give one to a crystal that really has none."], "structure": {"cell": {"a": 5.682, "b": 5.88, "c": 8.263}, "sites": [["Mn", "4c", 0.25, 0.25, 0.25], ["Al", "4a", 0, 0, 0], ["Al", "4e", 0, 0.25, 0.6381], ["O", "8h", 0, 0.0119, 0.7714], ["O", "8i", 0.236, 0.25, 0.9915]], "relaxed_in": "r²SCAN+U (U = 1.7 eV on Mn)", "starting_structure": "a guess, made by putting other elements into another crystal's structure, and relaxing or resizing it with learned potentials"}, "values": {"has_imaginary_modes": false, "highest_frequency_cm-1": 838, "optical_frequencies_at_gamma_cm-1": [133, 159, 201, 208, 232, 255, 277, 285, 288, 297, 314, 329, 332, 350, 357, 360, 376, 388, 396, 429, 440, 466, 499, 501, 526, 534, 535, 553, 560, 564, 587, 590, 606, 630, 635, 677, 686, 718, 746], "highest_longitudinal_frequency_at_gamma_cm-1": 838, "frequencies_at_zone_boundary_cm-1": {"q = (0, 1/2, 1/2)": [108, 135, 151, 167, 178, 183, 196, 238, 249, 288, 320, 328, 331, 340, 357, 362, 370, 383, 390, 392, 408, 410, 427, 433, 444, 455, 491, 496, 510, 562, 564, 571, 571, 574, 592, 599, 631, 639, 710, 720, 749, 835], "q = (0, 0, 1)": [109, 165, 194, 210, 210, 215, 221, 255, 262, 266, 275, 299, 301, 333, 339, 345, 363, 375, 376, 406, 413, 441, 455, 457, 457, 462, 472, 493, 518, 543, 548, 551, 562, 571, 590, 622, 655, 677, 693, 720, 782, 791], "q = (1/2, 0, 1/2)": [129, 136, 139, 162, 176, 194, 247, 260, 264, 283, 288, 311, 315, 322, 325, 362, 362, 391, 394, 400, 406, 407, 436, 451, 452, 475, 478, 496, 507, 520, 552, 564, 576, 584, 613, 624, 679, 679, 685, 694, 772, 774], "q = (1/2, 1/2, 0)": [143, 143, 162, 162, 218, 218, 244, 244, 275, 275, 310, 310, 333, 333, 355, 355, 373, 373, 381, 381, 427, 427, 435, 435, 472, 472, 482, 482, 510, 510, 562, 562, 580, 580, 614, 614, 646, 646, 720, 720, 767, 767]}, "dispersion_cm-1": {"(ζ, 0, 0)": {"ζ = 0": [0, 0, 0, 133, 159, 201, 208, 232, 255, 277, 285, 288, 297, 314, 329, 332, 350, 357, 360, 376, 396, 429, 437, 466, 484, 499, 519, 526, 534, 535, 553, 564, 587, 590, 606, 630, 635, 677, 686, 718, 738, 746], "ζ = 1/2*": [127, 143, 161, 164, 186, 205, 220, 261, 268, 280, 280, 305, 306, 324, 329, 364, 366, 385, 394, 404, 410, 416, 433, 434, 458, 479, 484, 513, 517, 525, 530, 549, 578, 585, 621, 631, 676, 676, 687, 721, 743, 766], "ζ = 1": [109, 165, 194, 210, 210, 215, 221, 255, 262, 266, 275, 299, 301, 333, 339, 345, 363, 375, 376, 406, 413, 441, 455, 457, 457, 462, 472, 493, 518, 543, 548, 551, 562, 571, 590, 622, 655, 677, 693, 720, 782, 791]}, "(0, ζ, 0)": {"ζ = 0": [0, 0, 0, 133, 159, 201, 208, 232, 255, 277, 285, 288, 297, 315, 332, 350, 357, 360, 376, 388, 396, 429, 440, 454, 476, 499, 501, 526, 534, 535, 560, 564, 572, 587, 590, 606, 630, 635, 686, 718, 746, 831], "ζ = 1/2*": [106, 142, 146, 175, 194, 197, 219, 224, 257, 258, 295, 328, 328, 345, 358, 375, 390, 391, 391, 395, 395, 400, 417, 431, 443, 472, 493, 507, 510, 549, 560, 563, 572, 577, 597, 605, 626, 641, 712, 737, 739, 823], "ζ = 1": [109, 165, 194, 210, 210, 215, 221, 255, 262, 266, 275, 299, 301, 333, 339, 345, 363, 375, 376, 406, 413, 441, 455, 457, 457, 462, 472, 493, 518, 543, 548, 551, 562, 571, 590, 622, 655, 677, 693, 720, 782, 791]}, "(0, 0, ζ)": {"ζ = 0": [0, 0, 0, 133, 159, 201, 212, 232, 258, 277, 285, 288, 297, 314, 329, 332, 350, 357, 360, 376, 388, 396, 440, 466, 476, 501, 510, 534, 535, 549, 553, 560, 564, 590, 590, 606, 635, 677, 686, 693, 746, 838], "ζ = 1/2*": [89, 103, 148, 170, 175, 213, 214, 245, 253, 268, 272, 285, 298, 325, 337, 338, 358, 368, 393, 398, 413, 430, 438, 459, 465, 465, 484, 500, 521, 542, 543, 566, 576, 579, 588, 617, 646, 680, 689, 709, 760, 822], "ζ = 1": [109, 165, 194, 210, 210, 215, 221, 255, 262, 266, 275, 299, 301, 333, 339, 345, 363, 375, 376, 406, 413, 441, 455, 457, 457, 462, 472, 493, 518, 543, 548, 551, 562, 571, 590, 622, 655, 677, 693, 720, 782, 791]}}, "density_of_states": {"bin_width_cm-1": 50, "percent_of_modes": [0, 1, 4, 7, 7, 7, 9, 12, 10, 9, 6, 11, 6, 4, 4, 3, 1]}, "mean_frequency_cm-1": 426, "mean_frequency_by_element_cm-1": {"Mn": 230, "Al": 411, "O": 482}, "debye_temperature_of_the_mean_frequency_K": 817, "widest_gap_cm-1": 0, "zero_point_energy_meV_per_atom": 79.2, "vibrational_free_energy_meV_per_atom": {"50 K": 79, "100 K": 79, "200 K": 74, "298 K": 62, "600 K": -5, "1000 K": -149}, "vibrational_entropy_J_per_K_mol_atoms": {"50 K": 0.3, "100 K": 2.1, "200 K": 7.9, "298 K": 14.0, "600 K": 28.3, "1000 K": 40.2}, "isochoric_heat_capacity_J_per_K_mol_atoms": {"50 K": 1.0, "100 K": 4.7, "200 K": 12.7, "298 K": 17.5, "600 K": 22.6, "1000 K": 24.1}, "isochoric_specific_heat_at_298_K_J_per_g_K": 0.71, "mean_on_site_force_constant_N_per_m": {"Mn": 213, "Al": 313, "O": 243}, "rms_displacement_along_one_axis_at_298_K_Å": {"Mn": 0.068, "Al": 0.06, "O": 0.065}, "rms_displacement_along_one_axis_at_0_K_Å": {"Mn": 0.04, "Al": 0.043, "O": 0.051}, "rms_displacement_by_axis_at_298_K_Å": {"Mn": {"a": 0.07, "b": 0.066, "c": 0.068}, "Al": {"a": 0.064, "b": 0.059, "c": 0.057}, "O": {"a": 0.067, "b": 0.066, "c": 0.063}}}, "measured": ["Measured on MnAl2O4 (spinel, Fd-3m): heat capacity 30.2 cal/(mol K) (298 K).", "Measured on MnAl2O4 (Fd-3m): highest zone-centre phonon 775 cm⁻¹ (single crystal, Raman).", "Measured on MnAl2O4 (cubic, Fd-3m): standard entropy 103.8 J/(mol K) (298 K).", "Measured on MnAl2O4 (Fd-3m): standard entropy 118.7 J/(mol K) (298.15 K, relaxation calorimetry)."], "ground_state": {"method": "r²SCAN+U", "program": "dft", "energy_above_hull_meV_per_atom": 125, "magnetic_order": "antiferromagnetic"}, "notes_on_the_results": {"notes": ["The zone's boundary is listed only where a wave doubles the cell. The softest mode there has 86% of its kinetic energy on Mn and 13% on O. Mn moves furthest.", "The spectrum has no gap wider than 6 cm⁻¹.", "The forces are those of its calculated antiferromagnetic order at 0 K.", "The remaining notes are on the crystal's structure and ground state.", "The crystal lies 125 meV per atom above another structure of this formula, one from the Materials Project in space group Fd-3m."]}, "run_times": {"this_property": ["r²SCAN+U single point, 65 runs (spin-polarised): from 9 s (28 atoms, 108 k-points) to 1.9 min (56 atoms, 54 k-points) on 16 vCPUs, summing to 56 min.", "PBEsol+U single point (28 atoms, 36 k-points, spin-polarised): 27 s on 4 vCPUs (Intel Xeon).", "PBEsol+U single point (28 atoms, 150 k-points, spin-polarised): 19 s on 16 vCPUs (Intel Xeon).", "PBEsol+U relaxation (28 atoms, 36 k-points, spin-polarised, 6 steps): 14 s on 16 vCPUs (Intel Xeon).", "PBEsol+U single point with band energies, 2 runs (28 atoms, 150 k-points, spin-polarised): 11 s (bands at 4 k-points) and 31 s (bands at 72 k-points) on 16 vCPUs (Intel Xeon).", "PBEsol+U DFPT permittivity and Born charges with their ground state (28 atoms, 72 k-points, further k-points of its own for the field's response, spin-polarised): 54 s on 16 vCPUs (Intel Xeon).", "phonopy, phonon spectrum and thermal properties from given force constants (14 atoms): 20 s on 4 vCPUs (Intel Xeon).", "phonopy, phonon density of states from given force constants (14 atoms): 10 s on 4 vCPUs (Intel Xeon).", "phonopy, phonon dispersion from given force constants (14 atoms): 3 s on 4 vCPUs (Intel Xeon).", "Together these used 16 vCPU-hours."]}}